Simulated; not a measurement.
{"fragment": "Al(CH3CH(CH2)CH3)3Cl", "formula": "AlC12H27Cl", "abbreviations": {"CH3CH(CH2)CH3": "isobutyl, C4H9"}, "face": "IrAl(110)", "about": "Part of a network of reactions for the thermal atomic layer deposition of IrAl on itself. The slab was cut from the crystal at rev-vdW-DF2's lattice (a = 3.006 Å), and is 6.5 Å thick, with its lowest 50% of atoms held and Al and Ir outermost. In rev-vdW-DF2 it had the lowest surface energy, by only 1 to 3%, of 8 endings of 5 low-index faces that aren't polar, each in its smallest cell, at chemical potentials midway between those of the film's equilibria with its two neighbouring solids. In rev-vdW-DF2's tests of this slab with Cl, CO and an adatom, a finer k-mesh than the energies' moved an energy of adsorption by up to 0.04 eV (2.2%), a wider cell (where the site was the same) by 0.02 eV (1.0%), and more held layers by 0.08 eV (4.1%), where the percentages are of those energies' mean size.", "method": "Plane-wave PAW DFT. rev-vdW-DF2 made the structures and vibrations, from starts that learned potentials proposed, and r²SCAN+rVV10, optB88-vdW and RPBE are single points on those structures. optB88-vdW is close kin to rev-vdW-DF2, so their agreement shows little, and RPBE has no dispersion, so it binds large fragments too weakly. A star marks what is adsorbed. Each fragment is alone in its cell on a clean face, where a film that grows is crowded and rough. Energies are electronic, with no zero-point energy unless they say so. The slab is Al56Ir56, with its lowest 56 atoms held, in a cell of 1.79 nm² by 27.5 Å, with a dipole correction. Its k-mesh is 2×2 shifted for structures and 2×2 shifted for energies, which are extrapolated from a Gaussian smearing of 0.2 eV. Each energy had a search for lower electronic states. rev-vdW-DF2's also tested for a magnet, and the other methods have spin only where it found one. Free molecules and solids were relaxed in rev-vdW-DF2 too, in cells and meshes of their own, and each method has one cutoff for them and the slab. Atoms count as bonded within 1.22 times the sum of their covalent radii plus 0.1 Å, and hollows of different stacking aren't told apart. Wavenumbers are with the slab held still, so by the reduced mass the stretch of a bond to one of its atoms is too low, by up to about half where that atom is much the lighter.", "search": "The learned potential PET-MAD relaxed 112 starts, which were made by docking it at random sites. It then tried 96 changes to the lowest. Another learned potential relaxed 144 more starts. DFT relaxed 4 of the proposed structures.", "known_errors": ["Against 9 binding energies of H, O and small molecules on Ru, Rh and Ir, derived from measurements, the mean absolute error was 0.33 eV (29% of the mean size) in rev-vdW-DF2, 0.49 (43%) in r²SCAN+rVV10, 0.33 (29%) in optB88-vdW and 0.29 (25%) in RPBE. In rev-vdW-DF2, all of them were too strong. RPBE's error is mostly that of NH₃ and two alkanes, which it binds too weakly or not at all. In rev-vdW-DF2, 7 differences between them of over 0.2 eV (0.61 on average) were 25% off, and 100% had the right sign. So rev-vdW-DF2 missed our pass mark (0.2 eV and 25%, with differences under 50% off and 85% right in sign). Trends between faces are barely tested. No measured case had a halogen, a precursor or a large ligand, or was on Mo or a compound.", "In all 26 whole reactions that were checked against tabulated enthalpies (of metal halides, carbonyls and RuO₄), all four methods put the way from the gaseous precursor to the film too far uphill, by a mean 1.6 to 1.9 eV a molecule (47% to 57% of the mean size). Their spread doesn't show this error, and how it's shared among the steps is unknown.", "A random 75 early fragments were searched again, about three times as hard and from another seed. In rev-vdW-DF2 that found a state over 0.1 eV lower (3% of a mean formation energy) in 6 of them, by at most 0.8 eV. The larger ones among them had had about 50 to 65 starts on PET-MAD, where later ones have 112."], "first_starts_that_became_something_else_on_PET-MAD": {"Al(CH3CH(CH2)CH3)3* + Cl*": 29, "Al(CH3CH(CH2)CH3)2Cl* + CH3CH(CH2)CH3*": 16, "Al(CH3CH(CH2)CH3)2* + CH3CH(CH2)CH3* + Cl*": 11}, "formation_energy_eV": {"reaction": "Al(solid) + 12 CH4(g) + HCl(g) → Al(CH3CH(CH2)CH3)3Cl* + 11 H2(g)", "rev-vdW-DF2": 5.19, "r²SCAN+rVV10": 5.81, "optB88-vdW": 4.76, "RPBE": 9.44, "range": "4.68 eV, 74% of their mean size (1.05 eV without RPBE)", "signs": "agree"}, "in_rev-vdW-DF2": {"bonded": "C to 1 Ir; Cl to 1 Ir", "bonds_to_the_slab_Å": {"C15–Ir(s)": [2.21], "Cl41–Ir(s)": [2.57]}, "own_bonds_Å": {"Al1–C2": 1.97, "C2–C5": 1.55, "C5–C7": 1.53, "C5–C11": 1.53, "C15–C18": 1.55, "C18–C20": 1.53, "C18–C24": 1.53, "Al1–C28": 1.97, "C28–C31": 1.55, "C31–C33": 1.53, "C31–C37": 1.53, "Al1–Cl41": 2.25}, "bader_charge_e": -0.29, "bader_charges_e": {"Al1": 2.23, "C2": -0.69, "C5": 0.08, "C7": 0.02, "C11": 0.03, "C15": -0.24, "C18": 0.06, "C20": 0.02, "C24": 0.01, "C28": -0.69, "C31": 0.08, "C33": 0.01, "C37": 0.03, "Cl41": -0.72}, "work_function_eV": {"clean": 5.18, "with_it": 4.63}, "d_band_centre_of_the_bonded_atoms_when_clean_eV": -1.7, "largest_move_of_a_slab_atom_Å": 0.17, "wavenumbers_cm-1": "19 26 29 38 41 58 62 70 83 96 100 111 113 124 142 149 176 183 189 208 229 231 233 252 256 276 312 326 350 355 376 384 387 405 416 435 575 582 617 635 660 787 808 809 814 886 894 895 911 922 929 935 936 938 940 983 1000 1010 1046 1059 1088 1136 1138 1152 1160 1162 1163 1174 1181 1261 1277 1292 1299 1302 1314 1342 1344 1349 1361 1362 1368 1385 1392 1412 1418 1420 1427 1429 1430 1432 1441 1444 1444 1447 1450 1452 2612 2800 2826 2849 2866 2890 2896 2897 2914 2917 2920 2923 2923 2931 2940 2975 2979 2981 2983 2986 2987 2987 2995 3000 3001 3008 3012", "poses_and_their_eV_above_it_on_the_structures_mesh": [["C to 1 Ir; Cl to 1 Ir", 0.0], ["H to 1 Ir; Cl to 1 Ir", 0.13], ["Cl to 1 Al and 1 Ir", 0.38]], "structure_Å": "Al1 0.00 0.00 3.90; C2 0.96 -1.48 4.76; H3 1.69 -1.12 5.50; H4 0.14 -1.92 5.36; C5 1.60 -2.60 3.89; H6 1.05 -2.68 2.93; C7 3.06 -2.28 3.56; H8 3.66 -2.17 4.48; H9 3.51 -3.08 2.96; H10 3.17 -1.35 2.98; C11 1.50 -3.97 4.57; H12 0.45 -4.24 4.77; H13 2.04 -3.97 5.53; H14 1.94 -4.75 3.93; C15 1.42 1.20 2.14; H16 1.65 0.15 2.43; H17 0.38 1.49 2.42; C18 2.43 2.18 2.78; H19 3.17 2.46 1.99; C20 3.25 1.55 3.91; H21 2.61 1.23 4.75; H22 3.81 0.67 3.56; H23 3.98 2.28 4.31; C24 1.77 3.47 3.25; H25 1.18 3.31 4.16; H26 1.08 3.90 2.49; H27 2.53 4.24 3.47; C28 -0.92 1.51 4.78; H29 -1.55 1.08 5.59; H30 -0.14 2.08 5.31; C31 -1.78 2.45 3.91; H32 -1.31 2.57 2.90; C33 -3.19 1.88 3.68; H34 -3.76 2.51 2.98; H35 -3.74 1.84 4.64; H36 -3.16 0.86 3.27; C37 -1.89 3.86 4.50; H38 -0.90 4.32 4.62; H39 -2.49 4.51 3.86; H40 -2.36 3.82 5.50; Cl41 -1.33 -1.01 2.39; Ir(s) 1.30 1.13 -0.07; Ir(s) -1.22 -0.62 -0.15"}, "notes_on_the_results": {"doubts": ["It is 0.13 eV higher in rev-vdW-DF2 in the lowest pose found with no bond past the usual limit."]}, "run_times": ["a search for a fragment's poses with the learned potential PET-MAD (153 atoms): 1,688 s on 16 vCPUs (Intel Xeon).", "relaxations with a learned potential, and not DFT (153 atoms): 21 s on one shared H100.", "rev-vdW-DF2 relaxation of a slab, 5 runs (112 to 153 atoms): 81 to 1,053 s each on 16 vCPUs (AMD EPYC, Intel Xeon).", "rev-vdW-DF2 single point on a slab, with a search for lower electronic states, 3 runs (112 to 153 atoms): 55 to 1,121 s each on 16 vCPUs (AMD EPYC, Intel Xeon).", "r²SCAN+rVV10 single point on a slab, with a search for lower electronic states, 2 runs (112 to 153 atoms): 202 to 452 s each on 16 vCPUs (AMD EPYC, Intel Xeon).", "optB88-vdW single point on a slab, with a search for lower electronic states, 2 runs (112 to 153 atoms): 88 to 118 s each on 16 vCPUs (AMD EPYC, Intel Xeon).", "RPBE single point on a slab, with a search for lower electronic states, 2 runs (112 to 153 atoms): 48 to 49 s each on 16 vCPUs (AMD EPYC).", "rev-vdW-DF2 force constants of an adsorbate by finite differences in the DFT code, 7 runs (153 atoms): 1,094 to 3,514 s each on 16 vCPUs (AMD EPYC, Intel Xeon)."]}